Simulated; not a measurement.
{"material": "amorphous SiO₂/largely crystalline HfO₂ with an oxide layer of 50% Ra and 50% Yb", "family": "dipole layers between amorphous silica and largely crystalline hafnia", "design": {"dopant": "Yb", "codopant": "Ra", "share": 50}, "added_cations_1e14_per_cm2": {"Ra": 3.63, "Yb": 3.63}, "method": "Learned potentials made this structure. NEP89 quenched the two films, and PET-MAD relaxed them, and then, with every mass set to 25 u, melted the middle of the stack at 5000 K, held it at 3200 K for 4.5 ps, cooled it to 1400 K in 9 ps and then to 100 K, and relaxed it. r²SCAN in VASP at 420 eV (PAW, Γ point, dipole correction) then relaxed it for up to 12 steps, towards 0.12 eV/Å. Atoms tagged 0 stayed where the potentials put them, and those tagged 2 moved as one body. A threshold shift is the vacuum step of a blank, which is the same stack with a layer of HfO₂, less this stack's. The learned potential is poor for open 4f shells, so it melted Lu in place of Yb, and only the DFT relaxation tells the two apart. There Yb is trivalent, with its 4f electrons held in the core, so their levels are left out of the gap. Our DFT code has no PAW file of Eu, Gd or Yb with 4f in the core, so VASP calculated these cells. The undoped ones are our DFT code's.", "check_against_measurements": "This method missed its check: for six elements, differences between mean shifts were 0.32 V off, where 0.25 was allowed and predicting no change gives 0.44. That supports a large change's direction, and not its size. The other quantities are unchecked. No measured shift was compared for Ra. No measured shift was compared for Yb.", "limits": "There is no silicon channel, gate metal or fixed charge, and the layer was put at the interface by hand. The potentials have no explicit long-range electrostatics. PET-MAD's energies favour large dipoles more than r²SCAN's do, so it probably exaggerates differences between layers. The slab's free faces can set its gap. The melt's height is fixed by an assumed volume for each oxide, which the added thickness mostly repeats.", "note": "This is one small glass. Its step scatters from glass to glass by 0.6 to 1.2 V, depending on the layer, so only the mean of many is a prediction. A state's shares are of its weight inside VASP's PAW spheres, and another division would give other shares.", "zero_of_the_shifts": "The blank only adds HfO₂ to HfO₂, which should shift nothing, yet its vacuum step lies 0.26 ± 0.05 V from that of the stack with no layer, for an unknown cause. So the zero of these shifts is unsure by about that much, and those from the blank were mostly more negative than the measured ones.", "threshold_shift_of_all_cells_V": {"mean": -0.791, "standard_error": 0.085, "cells": 128, "mean_from_the_stack_with_no_layer": -0.526}, "r2SCAN": {"vacuum_step_hafnia_less_silica_eV": -1.58, "slab_gap_eV": 4.051, "highest_filled_state_shares": {"O": 0.92, "Si": 0.0, "Hf": 0.03, "Yb": 0.03, "Ra": 0.01}, "lowest_empty_state_shares": {"O": 0.13, "Si": 0.0, "Hf": 0.85, "Yb": 0.01, "Ra": 0.01}, "threshold_shift_V": -0.348, "largest_force_left_eV_per_angstrom": 0.238, "dopants": {"Ra": {"effective_coordination_number": 6.82, "oxygen_bond_angstrom": 2.839, "share_of_its_oxygens_on_Si": 0.12, "share_of_its_oxygens_on_Hf": 0.92}, "Yb": {"effective_coordination_number": 4.62, "oxygen_bond_angstrom": 2.155, "share_of_its_oxygens_on_Si": 0.58, "share_of_its_oxygens_on_Hf": 0.68}}, "Si_O_Si_bridges": 42, "oxygens_on_one_Si": 12, "O_O_bonds": 0}, "structure_from_the_learned_potentials": {"cell_angstrom": [10.5, 10.5, 30.0], "elements": "O O O O Si O O Si Si Si O O Si O O O O Si Si O O O O O Si Si O Si O O O O O Si Si Si O Si Si Si Si O O O O O O Si O O O O O O O O O O Si Si Si O O Si O O Si O O O Si O O O O O Hf O O Hf O O O O Hf O O O O O O O Hf O Hf O Hf O O Hf O O Hf Hf Hf Hf O Hf Hf O O Hf O O Hf O O O O O O Hf Hf O Hf O O O O O Hf Hf Hf O O Hf O Hf O O Hf O O O Yb O O O O Ra Ra Ra Ra O O O O Yb Yb Yb O O", "tags": "101101000001100010010001011001010111111110001101100101011110111010010001211112222122122111112211122211121112211212122121211121121212222212211222111111111111111111", "positions_angstrom": [[2.571, 6.71, 10.544], [8.428, 9.501, 7.625], [1.173, 2.494, 9.887], [9.323, 4.924, 13.14], [6.46, 1.243, 6.149], [8.606, 9.338, 12.522], [7.334, 5.438, 5.866], [0.918, 10.482, 6.663], [5.293, 10.36, 8.394], [8.407, 6.592, 6.324], [3.147, 2.494, 6.232], [5.865, 8.294, 14.206], [7.566, 8.556, 11.537], [2.041, 4.934, 6.202], [6.105, 4.55, 8.116], [6.341, 0.931, 7.741], [4.902, 10.383, 9.92], [0.314, 2.493, 8.476], [7.405, 8.448, 8.321], [1.765, 9.814, 10.38], [0.814, 1.424, 7.386], [8.409, 8.034, 5.494], [5.873, 8.886, 7.932], [4.852, 5.444, 10.109], [0.693, 5.272, 7.07], [4.94, 10.354, 11.484], [5.41, 1.289, 12.098], [3.574, 0.929, 6.277], [9.287, 2.164, 8.869], [5.265, 2.768, 9.937], [3.861, 0.274, 7.753], [3.623, 9.827, 12.207], [2.281, 0.068, 5.765], [0.513, 9.369, 9.445], [3.792, 5.858, 11.248], [0.231, 5.014, 12.461], [5.131, 9.16, 17.325], [1.078, 6.508, 9.901], [8.987, 1.217, 10.153], [4.135, 9.847, 16.208], [2.034, 10.051, 11.956], [7.872, 6.982, 7.816], [10.147, 10.115, 5.714], [5.003, 0.852, 5.479], [6.185, 9.425, 11.884], [0.188, 7.87, 9.935], [0.218, 3.897, 7.735], [6.315, 2.295, 11.094], [1.721, 1.128, 12.188], [9.927, 5.966, 6.299], [1.153, 6.205, 8.298], [7.127, 7.111, 12.1], [7.592, 0.254, 5.488], [1.248, 9.142, 13.042], [3.555, 4.084, 8.243], [7.406, 1.199, 10.46], [4.483, 6.753, 12.454], [7.023, 3.436, 11.874], [0.801, 2.244, 11.468], [6.264, 4.364, 6.484], [5.934, 6.994, 13.246], [9.756, 10.321, 9.833], [0.294, 5.461, 10.878], [4.898, 4.13, 9.156], [0.968, 3.484, 12.513], [6.743, 2.852, 6.034], [3.355, 4.049, 6.617], [9.735, 1.806, 11.489], [0.94, 9.397, 7.867], [4.732, 4.597, 5.928], [8.635, 9.6, 6.016], [7.65, 8.536, 9.93], [4.535, 9.556, 22.706], [8.451, 9.508, 18.673], [3.017, 8.879, 15.673], [8.91, 5.987, 18.381], [9.422, 4.336, 17.304], [7.304, 0.81, 24.465], [2.006, 9.555, 22.5], [0.764, 2.557, 24.088], [7.304, 7.812, 24.477], [8.198, 9.641, 15.197], [7.304, 4.305, 24.472], [4.861, 4.311, 24.514], [4.978, 2.324, 15.282], [4.861, 7.805, 24.517], [4.54, 2.559, 22.701], [8.407, 7.939, 20.871], [8.753, 3.008, 18.656], [8.602, 4.318, 20.902], [3.419, 4.281, 20.84], [4.95, 0.207, 15.084], [6.009, 2.557, 24.094], [9.783, 9.556, 22.709], [2.887, 4.189, 13.803], [1.395, 5.758, 13.355], [9.716, 2.618, 20.342], [4.862, 0.809, 24.517], [7.255, 6.065, 22.516], [6.008, 9.556, 24.098], [4.824, 3.722, 13.961], [2.684, 6.136, 18.509], [10.008, 9.548, 14.307], [0.759, 6.057, 24.09], [4.442, 0.093, 18.982], [4.182, 7.644, 18.945], [0.713, 1.608, 19.445], [3.421, 7.807, 22.985], [6.004, 6.058, 24.098], [0.42, 6.906, 20.219], [3.499, 1.076, 20.516], [8.668, 7.809, 22.999], [0.752, 4.088, 20.338], [7.254, 9.558, 22.512], [9.129, 6.208, 20.297], [4.538, 6.059, 22.698], [10.116, 4.311, 24.519], [2.962, 9.196, 18.839], [2.057, 7.81, 24.464], [8.738, 0.867, 20.852], [9.784, 6.06, 22.704], [2.06, 5.823, 20.393], [7.37, 9.762, 20.216], [5.517, 8.937, 19.85], [3.424, 4.308, 22.982], [0.519, 3.476, 16.676], [6.277, 0.887, 19.35], [2.011, 2.56, 22.5], [5.156, 6.14, 17.906], [2.058, 4.304, 24.457], [3.754, 4.854, 17.206], [3.426, 0.807, 22.983], [8.672, 4.309, 22.997], [10.117, 0.808, 24.517], [9.787, 2.561, 22.705], [0.763, 9.555, 24.089], [3.372, 7.349, 20.776], [8.674, 0.808, 22.994], [2.057, 0.805, 24.453], [5.18, 3.442, 16.893], [2.328, 2.694, 20.068], [2.008, 6.064, 22.504], [10.115, 7.805, 24.521], [7.26, 2.563, 22.51], [6.71, 10.291, 13.885], [6.402, 5.819, 14.225], [2.837, 2.511, 14.986], [8.164, 4.344, 15.932], [3.041, 5.5, 15.435], [7.242, 7.203, 16.366], [6.083, 3.47, 20.087], [0.62, 9.491, 20.009], [8.214, 0.958, 16.99], [6.881, 1.931, 14.67], [2.898, 3.249, 18.286], [0.054, 7.932, 15.156], [0.183, 0.495, 15.509], [1.618, 1.744, 16.474], [7.504, 4.077, 13.802], [1.972, 7.474, 14.539], [3.602, 0.687, 17.133], [3.285, 4.48, 11.878]]}, "structure_after_r2SCAN": {"cell_angstrom": [10.5, 10.5, 30.0], "elements": "O O O O Si O O Si Si Si O O Si O O O O Si Si O O O O O Si Si O Si O O O O O Si Si Si O Si Si Si Si O O O O O O Si O O O O O O O O O O Si Si Si O O Si O O Si O O O Si O O O O O Hf O O Hf O O O O Hf O O O O O O O Hf O Hf O Hf O O Hf O O Hf Hf Hf Hf O Hf Hf O O Hf O O Hf O O O O O O Hf Hf O Hf O O O O O Hf Hf Hf O O Hf O Hf O O Hf O O O Yb O O O O Ra Ra Ra Ra O O O O Yb Yb Yb O O", "tags": "101101000001100010010001011001010111111110001101100101011110111010010001211112222122122111112211122211121112211212122121211121121212222212211222111111111111111111", "positions_angstrom": [[2.532, 6.714, 10.542], [8.428, 9.501, 7.625], [1.164, 2.487, 9.889], [9.23, 4.902, 13.072], [6.46, 1.243, 6.149], [8.6, 9.254, 12.495], [7.334, 5.438, 5.866], [0.918, 10.482, 6.663], [5.293, 10.36, 8.394], [8.407, 6.592, 6.324], [3.147, 2.494, 6.232], [5.766, 8.33, 14.153], [7.524, 8.52, 11.525], [2.041, 4.934, 6.202], [6.105, 4.55, 8.116], [6.341, 0.931, 7.741], [4.865, 10.352, 9.905], [0.314, 2.493, 8.476], [7.405, 8.448, 8.321], [1.738, 9.807, 10.378], [0.814, 1.424, 7.386], [8.409, 8.034, 5.494], [5.873, 8.886, 7.932], [4.833, 5.436, 10.12], [0.693, 5.272, 7.07], [4.908, 10.337, 11.464], [5.362, 1.286, 12.058], [3.574, 0.929, 6.277], [9.287, 2.164, 8.869], [5.248, 2.748, 9.901], [3.861, 0.274, 7.753], [3.601, 9.791, 12.193], [2.281, 0.068, 5.765], [0.495, 9.36, 9.438], [3.736, 5.836, 11.234], [0.154, 4.988, 12.426], [4.975, 9.135, 17.228], [1.043, 6.501, 9.897], [8.969, 1.195, 10.132], [4.015, 9.876, 16.125], [2.012, 10.038, 11.953], [7.872, 6.982, 7.816], [10.147, 10.115, 5.714], [5.003, 0.852, 5.479], [6.186, 9.454, 11.858], [0.157, 7.862, 9.928], [0.218, 3.897, 7.735], [6.295, 2.27, 11.059], [1.723, 1.122, 12.184], [9.927, 5.966, 6.299], [1.153, 6.205, 8.298], [6.988, 7.094, 12.052], [7.592, 0.254, 5.488], [1.203, 9.13, 13.019], [3.555, 4.084, 8.243], [7.383, 1.174, 10.424], [4.378, 6.708, 12.485], [7.007, 3.412, 11.83], [0.782, 2.219, 11.464], [6.264, 4.364, 6.484], [5.844, 6.994, 13.248], [9.729, 10.302, 9.799], [0.248, 5.439, 10.843], [4.898, 4.13, 9.156], [0.901, 3.469, 12.497], [6.743, 2.852, 6.034], [3.355, 4.049, 6.617], [9.723, 1.749, 11.479], [0.94, 9.397, 7.867], [4.732, 4.597, 5.928], [8.635, 9.6, 6.016], [7.636, 8.521, 9.922], [4.379, 9.654, 22.525], [8.24, 9.522, 18.483], [2.868, 8.946, 15.579], [8.797, 6.046, 18.24], [9.378, 4.411, 17.18], [7.148, 0.907, 24.284], [1.85, 9.652, 22.318], [0.608, 2.654, 23.907], [7.147, 7.91, 24.296], [8.148, 9.679, 15.118], [7.147, 4.402, 24.291], [4.704, 4.408, 24.333], [4.882, 2.33, 15.206], [4.704, 7.902, 24.336], [4.383, 2.656, 22.52], [8.278, 8.021, 20.708], [8.669, 3.104, 18.508], [8.477, 4.409, 20.743], [3.267, 4.381, 20.694], [4.852, 0.221, 15.006], [5.852, 2.654, 23.913], [9.626, 9.653, 22.528], [2.83, 4.207, 13.747], [1.309, 5.746, 13.318], [9.585, 2.703, 20.182], [4.705, 0.906, 24.336], [7.098, 6.162, 22.335], [5.851, 9.654, 23.916], [4.765, 3.746, 13.899], [2.564, 6.212, 18.345], [9.937, 9.521, 14.267], [0.602, 6.154, 23.909], [4.298, 0.142, 18.916], [4.055, 7.719, 18.808], [0.595, 1.698, 19.311], [3.264, 7.904, 22.804], [5.847, 6.155, 23.916], [0.284, 6.971, 20.037], [3.361, 1.162, 20.407], [8.511, 7.906, 22.818], [0.626, 4.174, 20.187], [7.097, 9.656, 22.331], [9.002, 6.293, 20.144], [4.381, 6.156, 22.516], [9.96, 4.408, 24.338], [2.831, 9.266, 18.726], [1.901, 7.907, 24.282], [8.612, 0.95, 20.684], [9.627, 6.158, 22.523], [1.923, 5.916, 20.217], [7.225, 9.855, 20.031], [5.369, 9.008, 19.748], [3.267, 4.405, 22.801], [0.467, 3.517, 16.57], [6.135, 0.939, 19.184], [1.854, 2.657, 22.318], [5.07, 6.123, 17.932], [1.901, 4.401, 24.276], [3.685, 4.9, 17.131], [3.269, 0.904, 22.802], [8.515, 4.406, 22.816], [9.96, 0.906, 24.336], [9.63, 2.658, 22.524], [0.606, 9.652, 23.908], [3.228, 7.427, 20.624], [8.518, 0.905, 22.813], [1.9, 0.902, 24.272], [5.07, 3.455, 16.804], [2.192, 2.776, 19.947], [1.851, 6.161, 22.323], [9.958, 7.902, 24.34], [7.103, 2.66, 22.33], [6.636, 10.292, 13.859], [6.348, 5.849, 14.237], [2.761, 2.539, 14.899], [8.095, 4.235, 15.862], [2.996, 5.537, 15.359], [7.195, 7.39, 16.368], [5.938, 3.565, 19.827], [0.438, 9.566, 19.839], [8.169, 1.1, 16.833], [6.77, 1.936, 14.603], [2.812, 3.315, 18.187], [-0.027, 7.904, 15.117], [0.126, 0.494, 15.427], [1.53, 1.763, 16.382], [7.384, 4.088, 13.777], [1.884, 7.46, 14.505], [3.513, 0.736, 17.039], [3.196, 4.451, 11.816]]}, "run_times": ["melt and quench of 2 cells with the learned potential PET-MAD, 64 runs (162 atoms): 2,057 to 6,083 s each on 4 vCPUs (AMD EPYC, Intel Xeon).", "r²SCAN relaxation in VASP, 128 runs (162 atoms): 1,213 to 7,098 s each on 16 vCPUs (AMD EPYC, Intel Xeon).", "HSE06 single point in VASP, 4 runs (162 atoms): 1,849 to 2,240 s each on 16 vCPUs (AMD EPYC, Intel Xeon)."]}